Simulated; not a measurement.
{"series": "on α-cristobalite SiO₂(101) with 4.9 single silanols per nm²: first ZrCl₄ binds at O–H and loses Cl as HCl; then H₂O replaces the grafted group's Cl with OH, releasing HCl (three times); and in this step MCl₄ binds at the grafted group's O–H and loses Cl as HCl", "what_changes": "the central atom M", "about": "These values are gathered from the members' own records, and the series may have further members that aren't given here. A pair of members is compared in the methods that have both. The methods disagree on it if two put it in opposite orders, each by more than any stated margin, and it's otherwise too close to tell if one is within that margin. Signs are counted likewise. A percentage is null where the mean size is within the margin. Agreement between methods doesn't show that they're right.", "quantities": [{"quantity": "the barrier from the lowest earlier minimum on the surface to the saddle, in eV", "methods_and_checks": ["Plane-wave PAW DFT on slabs in VASP 6.6.1, with no zero-point terms. A learned potential proposed the structures, r²SCAN+rVV10 converged them, and any other method is a single point on those. This sort of step missed our check against measurements. Against 4 measured apparent activation energies, of silanes with silica's OH and of water with Al–CH₃, with zero-point terms added, r²SCAN+rVV10 was off by 0.27 eV on average (31% of their mean size), and too low in 2. On the same structures the error was 0.26 eV (30%) in HSE06-D3(BJ), 0.28 eV (33%) in rev-vdW-DF2, 0.48 eV (56%) in RPBE. Of 5 differences over 0.3 eV between those cases, r²SCAN+rVV10 had the right sign in 3, and was off by 0.45 eV (55%) on average. One reference was measured in supercritical CO₂, and one is our slope through two measured rates. No barrier of a metal precursor, or on a nitride, was checked. As a rough test of energies, one molecule's ligand exchanges in r²SCAN+rVV10 released this share of a whole cycle's measured heat, which includes the film's condensation: 72% for Al₂O₃. These checks, and any counts of repeated searches, are from calculations in our DFT code, another code. On our DFT code's structures for 81 cases, VASP's barriers and energies differed from that code's by a mean 0.016 eV in r²SCAN+rVV10 (1.4% of their mean size), by 0.009 eV or less in HSE06-D3(BJ) and RPBE (under 1%), and by 0.031 eV in rev-vdW-DF2 (3%). In the 38 quickest of 64 cases that were repeated whole, r²SCAN+rVV10's values differed by a median 0.013 eV (1%). But three of those searches ended with another path or site, and had values up to fourfold, or 1.5 eV, apart. RPBE has no dispersion term, so can put a state that dispersion binds, as it does a large adsorbed molecule, far too high. The methods' agreement is therefore also counted without it."], "members": [{"member": "Si", "note": "Its own record lists a doubt. Its barrier is out of a deeper well, in which a ligand has passed to the surface. In such a lowest product the bridging O usually keeps an H, and the graft can gain a further bond to the surface, which the value includes. Its saddle is very loose, or another motion's.", "r²SCAN+rVV10": 0.76, "HSE06-D3(BJ)": 0.77, "rev-vdW-DF2": 0.69, "RPBE": 0.64}, {"member": "Ti", "note": "Its own record lists a doubt. Its largest rise ends at a product far above its lowest. In such a lowest product the bridging O usually keeps an H, and the graft can gain a further bond to the surface, which the value includes.", "r²SCAN+rVV10": 1.12, "HSE06-D3(BJ)": 1.23, "rev-vdW-DF2": 1.11, "RPBE": 1.1}, {"member": "Zr", "note": "Its own record lists a doubt. A deeper minimum, in which a bond had already parted, isn't counted. Its largest rise ends at a product far above its lowest. In such a lowest product the bridging O usually keeps an H, and the graft can gain a further bond to the surface, which the value includes.", "r²SCAN+rVV10": 1.17, "HSE06-D3(BJ)": 1.11, "rev-vdW-DF2": 1.01, "RPBE": 0.78}], "agreement": {"margin": 0.03, "all methods but RPBE": {"on_each_member's_sign": {"agree": 3, "disagree": 0}, "on_each_pair's_order": {"agree": 2, "disagree": 1}}, "all methods": {"on_each_member's_sign": {"agree": 3, "disagree": 0}, "on_each_pair's_order": {"agree": 2, "disagree": 1}}, "HSE06-D3(BJ) against r²SCAN+rVV10": {"on_each_member's_sign": {"agree": 3, "disagree": 0}, "on_each_pair's_order": {"agree": 2, "disagree": 1}, "mean_difference": 0.02, "mean_absolute_difference_as_percent_of_the_mean_size": 5.9, "mean_absolute_difference_in_changes_between_members_as_percent_of_their_mean_size": 41.5}, "rev-vdW-DF2 against r²SCAN+rVV10": {"on_each_member's_sign": {"agree": 3, "disagree": 0}, "on_each_pair's_order": {"agree": 2, "disagree": 1}, "mean_difference": -0.08, "mean_absolute_difference_as_percent_of_the_mean_size": 7.9, "mean_absolute_difference_in_changes_between_members_as_percent_of_their_mean_size": 36.6}, "RPBE against r²SCAN+rVV10": {"on_each_member's_sign": {"agree": 3, "disagree": 0}, "on_each_pair's_order": {"agree": 2, "disagree": 1}, "mean_difference": -0.177, "mean_absolute_difference_as_percent_of_the_mean_size": 17.4, "mean_absolute_difference_in_changes_between_members_as_percent_of_their_mean_size": 90.2}}}, {"quantity": "the largest rise on the whole way from the reactants to the products, any desorption included, in eV", "methods_and_checks": ["Plane-wave PAW DFT on slabs in VASP 6.6.1, with no zero-point terms. A learned potential proposed the structures, r²SCAN+rVV10 converged them, and any other method is a single point on those. This sort of step missed our check against measurements. Against 4 measured apparent activation energies, of silanes with silica's OH and of water with Al–CH₃, with zero-point terms added, r²SCAN+rVV10 was off by 0.27 eV on average (31% of their mean size), and too low in 2. On the same structures the error was 0.26 eV (30%) in HSE06-D3(BJ), 0.28 eV (33%) in rev-vdW-DF2, 0.48 eV (56%) in RPBE. Of 5 differences over 0.3 eV between those cases, r²SCAN+rVV10 had the right sign in 3, and was off by 0.45 eV (55%) on average. One reference was measured in supercritical CO₂, and one is our slope through two measured rates. No barrier of a metal precursor, or on a nitride, was checked. As a rough test of energies, one molecule's ligand exchanges in r²SCAN+rVV10 released this share of a whole cycle's measured heat, which includes the film's condensation: 72% for Al₂O₃. These checks, and any counts of repeated searches, are from calculations in our DFT code, another code. On our DFT code's structures for 81 cases, VASP's barriers and energies differed from that code's by a mean 0.016 eV in r²SCAN+rVV10 (1.4% of their mean size), by 0.009 eV or less in HSE06-D3(BJ) and RPBE (under 1%), and by 0.031 eV in rev-vdW-DF2 (3%). In the 38 quickest of 64 cases that were repeated whole, r²SCAN+rVV10's values differed by a median 0.013 eV (1%). But three of those searches ended with another path or site, and had values up to fourfold, or 1.5 eV, apart. RPBE has no dispersion term, so can put a state that dispersion binds, as it does a large adsorbed molecule, far too high. The methods' agreement is therefore also counted without it."], "members": [{"member": "Si", "note": "Its own record lists a doubt. Its barrier is out of a deeper well, in which a ligand has passed to the surface. In such a lowest product the bridging O usually keeps an H, and the graft can gain a further bond to the surface, which the value includes.", "r²SCAN+rVV10": 1.08, "HSE06-D3(BJ)": 1.03, "rev-vdW-DF2": 0.94, "RPBE": 0.64}, {"member": "Ti", "note": "Its own record lists a doubt. Its largest rise ends at a product far above its lowest. In such a lowest product the bridging O usually keeps an H, and the graft can gain a further bond to the surface, which the value includes.", "r²SCAN+rVV10": 1.22, "HSE06-D3(BJ)": 1.24, "rev-vdW-DF2": 1.18, "RPBE": 1.1}, {"member": "Zr", "note": "Its own record lists a doubt. A deeper minimum, in which a bond had already parted, isn't counted. Its largest rise ends at a product far above its lowest. In such a lowest product the bridging O usually keeps an H, and the graft can gain a further bond to the surface, which the value includes.", "r²SCAN+rVV10": 1.52, "HSE06-D3(BJ)": 1.4, "rev-vdW-DF2": 1.3, "RPBE": 0.78}], "agreement": {"margin": 0.03, "all methods but RPBE": {"on_each_member's_sign": {"agree": 3, "disagree": 0}, "on_each_pair's_order": {"agree": 3, "disagree": 0}}, "all methods": {"on_each_member's_sign": {"agree": 3, "disagree": 0}, "on_each_pair's_order": {"agree": 2, "disagree": 1}}, "HSE06-D3(BJ) against r²SCAN+rVV10": {"on_each_member's_sign": {"agree": 3, "disagree": 0}, "on_each_pair's_order": {"agree": 3, "disagree": 0}, "mean_difference": -0.05, "mean_absolute_difference_as_percent_of_the_mean_size": 5.0, "mean_absolute_difference_in_changes_between_members_as_percent_of_their_mean_size": 31.8}, "rev-vdW-DF2 against r²SCAN+rVV10": {"on_each_member's_sign": {"agree": 3, "disagree": 0}, "on_each_pair's_order": {"agree": 3, "disagree": 0}, "mean_difference": -0.133, "mean_absolute_difference_as_percent_of_the_mean_size": 10.5, "mean_absolute_difference_in_changes_between_members_as_percent_of_their_mean_size": 40.9}, "RPBE against r²SCAN+rVV10": {"on_each_member's_sign": {"agree": 3, "disagree": 0}, "on_each_pair's_order": {"agree": 2, "disagree": 1}, "mean_difference": -0.433, "mean_absolute_difference_as_percent_of_the_mean_size": 34.0, "mean_absolute_difference_in_changes_between_members_as_percent_of_their_mean_size": 140.9}}}, {"quantity": "the saddle's energy from the gas, in eV", "methods_and_checks": ["Plane-wave PAW DFT on slabs in VASP 6.6.1, with no zero-point terms. A learned potential proposed the structures, r²SCAN+rVV10 converged them, and any other method is a single point on those. This sort of step missed our check against measurements. Against 4 measured apparent activation energies, of silanes with silica's OH and of water with Al–CH₃, with zero-point terms added, r²SCAN+rVV10 was off by 0.27 eV on average (31% of their mean size), and too low in 2. On the same structures the error was 0.26 eV (30%) in HSE06-D3(BJ), 0.28 eV (33%) in rev-vdW-DF2, 0.48 eV (56%) in RPBE. Of 5 differences over 0.3 eV between those cases, r²SCAN+rVV10 had the right sign in 3, and was off by 0.45 eV (55%) on average. One reference was measured in supercritical CO₂, and one is our slope through two measured rates. No barrier of a metal precursor, or on a nitride, was checked. As a rough test of energies, one molecule's ligand exchanges in r²SCAN+rVV10 released this share of a whole cycle's measured heat, which includes the film's condensation: 72% for Al₂O₃. These checks, and any counts of repeated searches, are from calculations in our DFT code, another code. On our DFT code's structures for 81 cases, VASP's barriers and energies differed from that code's by a mean 0.016 eV in r²SCAN+rVV10 (1.4% of their mean size), by 0.009 eV or less in HSE06-D3(BJ) and RPBE (under 1%), and by 0.031 eV in rev-vdW-DF2 (3%). In the 38 quickest of 64 cases that were repeated whole, r²SCAN+rVV10's values differed by a median 0.013 eV (1%). But three of those searches ended with another path or site, and had values up to fourfold, or 1.5 eV, apart. RPBE has no dispersion term, so can put a state that dispersion binds, as it does a large adsorbed molecule, far too high. The methods' agreement is therefore also counted without it."], "members": [{"member": "Si", "note": "Its own record lists a doubt. Its barrier is out of a deeper well, in which a ligand has passed to the surface. In such a lowest product the bridging O usually keeps an H, and the graft can gain a further bond to the surface, which the value includes.", "r²SCAN+rVV10": -0.2, "HSE06-D3(BJ)": -0.17, "rev-vdW-DF2": -0.16, "RPBE": 0.6}, {"member": "Ti", "note": "Its own record lists a doubt. Its largest rise ends at a product far above its lowest. In such a lowest product the bridging O usually keeps an H, and the graft can gain a further bond to the surface, which the value includes.", "r²SCAN+rVV10": -0.4, "HSE06-D3(BJ)": -0.33, "rev-vdW-DF2": -0.23, "RPBE": 0.77}, {"member": "Zr", "note": "Its own record lists a doubt. A deeper minimum, in which a bond had already parted, isn't counted. Its largest rise ends at a product far above its lowest. In such a lowest product the bridging O usually keeps an H, and the graft can gain a further bond to the surface, which the value includes.", "r²SCAN+rVV10": -0.81, "HSE06-D3(BJ)": -0.83, "rev-vdW-DF2": -0.66, "RPBE": 0.49}], "agreement": {"margin": 0.03, "all methods but RPBE": {"on_each_member's_sign": {"agree": 3, "disagree": 0}, "on_each_pair's_order": {"agree": 3, "disagree": 0}}, "all methods": {"on_each_member's_sign": {"agree": 0, "disagree": 3}, "on_each_pair's_order": {"agree": 2, "disagree": 1}}, "HSE06-D3(BJ) against r²SCAN+rVV10": {"on_each_member's_sign": {"agree": 3, "disagree": 0}, "on_each_pair's_order": {"agree": 3, "disagree": 0}, "mean_difference": 0.0267, "mean_absolute_difference_as_percent_of_the_mean_size": 8.5, "mean_absolute_difference_in_changes_between_members_as_percent_of_their_mean_size": 14.8}, "rev-vdW-DF2 against r²SCAN+rVV10": {"on_each_member's_sign": {"agree": 3, "disagree": 0}, "on_each_pair's_order": {"agree": 3, "disagree": 0}, "mean_difference": 0.12, "mean_absolute_difference_as_percent_of_the_mean_size": 25.5, "mean_absolute_difference_in_changes_between_members_as_percent_of_their_mean_size": 21.3}, "RPBE against r²SCAN+rVV10": {"on_each_member's_sign": {"agree": 0, "disagree": 3}, "on_each_pair's_order": {"agree": 2, "disagree": 1}, "mean_difference": 1.09, "mean_absolute_difference_as_percent_of_the_mean_size": 231.9, "mean_absolute_difference_in_changes_between_members_as_percent_of_their_mean_size": 82.0}}}, {"quantity": "the adsorption energy, in eV", "methods_and_checks": ["Plane-wave PAW DFT on slabs in VASP 6.6.1, with no zero-point terms. A learned potential proposed the structures, r²SCAN+rVV10 converged them, and any other method is a single point on those. This sort of step missed our check against measurements. Against 4 measured apparent activation energies, of silanes with silica's OH and of water with Al–CH₃, with zero-point terms added, r²SCAN+rVV10 was off by 0.27 eV on average (31% of their mean size), and too low in 2. On the same structures the error was 0.26 eV (30%) in HSE06-D3(BJ), 0.28 eV (33%) in rev-vdW-DF2, 0.48 eV (56%) in RPBE. Of 5 differences over 0.3 eV between those cases, r²SCAN+rVV10 had the right sign in 3, and was off by 0.45 eV (55%) on average. One reference was measured in supercritical CO₂, and one is our slope through two measured rates. No barrier of a metal precursor, or on a nitride, was checked. As a rough test of energies, one molecule's ligand exchanges in r²SCAN+rVV10 released this share of a whole cycle's measured heat, which includes the film's condensation: 72% for Al₂O₃. These checks, and any counts of repeated searches, are from calculations in our DFT code, another code. On our DFT code's structures for 81 cases, VASP's barriers and energies differed from that code's by a mean 0.016 eV in r²SCAN+rVV10 (1.4% of their mean size), by 0.009 eV or less in HSE06-D3(BJ) and RPBE (under 1%), and by 0.031 eV in rev-vdW-DF2 (3%). In the 38 quickest of 64 cases that were repeated whole, r²SCAN+rVV10's values differed by a median 0.013 eV (1%). But three of those searches ended with another path or site, and had values up to fourfold, or 1.5 eV, apart. RPBE has no dispersion term, so can put a state that dispersion binds, as it does a large adsorbed molecule, far too high. The methods' agreement is therefore also counted without it."], "members": [{"member": "Si", "note": "Its own record lists a doubt. Its barrier is out of a deeper well, in which a ligand has passed to the surface. In such a lowest product the bridging O usually keeps an H, and the graft can gain a further bond to the surface, which the value includes.", "r²SCAN+rVV10": -0.55, "HSE06-D3(BJ)": -0.63, "rev-vdW-DF2": -0.51, "RPBE": 0.28}, {"member": "Ti", "note": "Its own record lists a doubt. Its largest rise ends at a product far above its lowest. In such a lowest product the bridging O usually keeps an H, and the graft can gain a further bond to the surface, which the value includes.", "r²SCAN+rVV10": -1.52, "HSE06-D3(BJ)": -1.56, "rev-vdW-DF2": -1.34, "RPBE": -0.33}, {"member": "Zr", "note": "Its own record lists a doubt. A deeper minimum, in which a bond had already parted, isn't counted. Its largest rise ends at a product far above its lowest. In such a lowest product the bridging O usually keeps an H, and the graft can gain a further bond to the surface, which the value includes.", "r²SCAN+rVV10": -1.97, "HSE06-D3(BJ)": -1.94, "rev-vdW-DF2": -1.67, "RPBE": -0.3}], "agreement": {"margin": 0.03, "all methods but RPBE": {"on_each_member's_sign": {"agree": 3, "disagree": 0}, "on_each_pair's_order": {"agree": 3, "disagree": 0}}, "all methods": {"on_each_member's_sign": {"agree": 2, "disagree": 1}, "on_each_pair's_order": {"agree": 2, "disagree": 0, "too_close_to_tell": 1}}, "HSE06-D3(BJ) against r²SCAN+rVV10": {"on_each_member's_sign": {"agree": 3, "disagree": 0}, "on_each_pair's_order": {"agree": 3, "disagree": 0}, "mean_difference": -0.03, "mean_absolute_difference_as_percent_of_the_mean_size": 3.7, "mean_absolute_difference_in_changes_between_members_as_percent_of_their_mean_size": 7.7}, "rev-vdW-DF2 against r²SCAN+rVV10": {"on_each_member's_sign": {"agree": 3, "disagree": 0}, "on_each_pair's_order": {"agree": 3, "disagree": 0}, "mean_difference": 0.173, "mean_absolute_difference_as_percent_of_the_mean_size": 12.9, "mean_absolute_difference_in_changes_between_members_as_percent_of_their_mean_size": 18.3}, "RPBE against r²SCAN+rVV10": {"on_each_member's_sign": {"agree": 2, "disagree": 1}, "on_each_pair's_order": {"agree": 2, "disagree": 0, "too_close_to_tell": 1}, "mean_difference": 1.23, "mean_absolute_difference_as_percent_of_the_mean_size": 91.3, "mean_absolute_difference_in_changes_between_members_as_percent_of_their_mean_size": 59.2}}}, {"quantity": "the reaction energy, in eV", "methods_and_checks": ["Plane-wave PAW DFT on slabs in VASP 6.6.1, with no zero-point terms. A learned potential proposed the structures, r²SCAN+rVV10 converged them, and any other method is a single point on those. This sort of step missed our check against measurements. Against 4 measured apparent activation energies, of silanes with silica's OH and of water with Al–CH₃, with zero-point terms added, r²SCAN+rVV10 was off by 0.27 eV on average (31% of their mean size), and too low in 2. On the same structures the error was 0.26 eV (30%) in HSE06-D3(BJ), 0.28 eV (33%) in rev-vdW-DF2, 0.48 eV (56%) in RPBE. Of 5 differences over 0.3 eV between those cases, r²SCAN+rVV10 had the right sign in 3, and was off by 0.45 eV (55%) on average. One reference was measured in supercritical CO₂, and one is our slope through two measured rates. No barrier of a metal precursor, or on a nitride, was checked. As a rough test of energies, one molecule's ligand exchanges in r²SCAN+rVV10 released this share of a whole cycle's measured heat, which includes the film's condensation: 72% for Al₂O₃. These checks, and any counts of repeated searches, are from calculations in our DFT code, another code. On our DFT code's structures for 81 cases, VASP's barriers and energies differed from that code's by a mean 0.016 eV in r²SCAN+rVV10 (1.4% of their mean size), by 0.009 eV or less in HSE06-D3(BJ) and RPBE (under 1%), and by 0.031 eV in rev-vdW-DF2 (3%). In the 38 quickest of 64 cases that were repeated whole, r²SCAN+rVV10's values differed by a median 0.013 eV (1%). But three of those searches ended with another path or site, and had values up to fourfold, or 1.5 eV, apart. RPBE has no dispersion term, so can put a state that dispersion binds, as it does a large adsorbed molecule, far too high. The methods' agreement is therefore also counted without it."], "members": [{"member": "Si", "note": "Its own record lists a doubt. In RPBE another of its products lies lower. Its barrier is out of a deeper well, in which a ligand has passed to the surface. In such a lowest product the bridging O usually keeps an H, and the graft can gain a further bond to the surface, which the value includes.", "r²SCAN+rVV10": -0.74, "HSE06-D3(BJ)": -0.7, "rev-vdW-DF2": -0.57, "RPBE": 0.43}, {"member": "Ti", "note": "Its own record lists a doubt. Its largest rise ends at a product far above its lowest. In such a lowest product the bridging O usually keeps an H, and the graft can gain a further bond to the surface, which the value includes.", "r²SCAN+rVV10": -0.92, "HSE06-D3(BJ)": -0.98, "rev-vdW-DF2": -0.81, "RPBE": -0.24}, {"member": "Zr", "note": "Its own record lists a doubt. A deeper minimum, in which a bond had already parted, isn't counted. Its largest rise ends at a product far above its lowest. In such a lowest product the bridging O usually keeps an H, and the graft can gain a further bond to the surface, which the value includes.", "r²SCAN+rVV10": -1.24, "HSE06-D3(BJ)": -1.34, "rev-vdW-DF2": -1.12, "RPBE": -0.44}], "agreement": {"margin": 0.03, "all methods but RPBE": {"on_each_member's_sign": {"agree": 3, "disagree": 0}, "on_each_pair's_order": {"agree": 3, "disagree": 0}}, "all methods": {"on_each_member's_sign": {"agree": 2, "disagree": 1}, "on_each_pair's_order": {"agree": 3, "disagree": 0}}, "HSE06-D3(BJ) against r²SCAN+rVV10": {"on_each_member's_sign": {"agree": 3, "disagree": 0}, "on_each_pair's_order": {"agree": 3, "disagree": 0}, "mean_difference": -0.04, "mean_absolute_difference_as_percent_of_the_mean_size": 6.9, "mean_absolute_difference_in_changes_between_members_as_percent_of_their_mean_size": 28.0}, "rev-vdW-DF2 against r²SCAN+rVV10": {"on_each_member's_sign": {"agree": 3, "disagree": 0}, "on_each_pair's_order": {"agree": 3, "disagree": 0}, "mean_difference": 0.133, "mean_absolute_difference_as_percent_of_the_mean_size": 13.8, "mean_absolute_difference_in_changes_between_members_as_percent_of_their_mean_size": 12.0}, "RPBE against r²SCAN+rVV10": {"on_each_member's_sign": {"agree": 2, "disagree": 1}, "on_each_pair's_order": {"agree": 3, "disagree": 0}, "mean_difference": 0.883, "mean_absolute_difference_as_percent_of_the_mean_size": 91.4, "mean_absolute_difference_in_changes_between_members_as_percent_of_their_mean_size": 98.0}}}]}